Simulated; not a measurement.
{"formula": "Ni2RhZnC", "space_group": "P4/mmm", "property": "optical response and colour of a metal", "method": {"name": "r²SCAN", "program": "dft", "known_error": "In our tests on 21 metals, its reflectance near 633 nm missed the measured one by 4 percentage points in the median, but by 19 to 28 in copper, TiN and AuAl₂, and in an earlier test by 38 in VN."}, "notes": ["The spectrum is that of independent particles, without local fields or spin–orbit coupling. The free electrons' damping isn't calculated, but taken as 0.1 eV. The transitions between bands are smeared by 0.1 eV, and their lifetimes, which would smooth peaks and dips, are left out.", "A reflectance is a flat surface's at normal incidence, and the colour is that of its mirror reflection in daylight. They and ε are means over polarisations. The film is free-standing and has that mean ε, and the sunlight is AM1.5G. The sphere is far smaller than the wavelength, and a value for a range is a mean over photon energy.", "The lowest plasmon is taken as the first energy at which ε₁ rises through zero with an ε₂ under 2, or under 5 if that zero is sharp. The strongest peak of energy loss can lie far higher. Over 8 eV ε₁ often grazes zero, so the plasmon can be many eV wide, and another zero could have counted. Its energy hasn't been tested against measurement."], "caution": "The crystal's structure or ground state is in some doubt; see the notes after the results.", "structure": {"cell": {"a": 3.76, "c": 3.97}, "sites": [["Ni", "2e", 0, 0.5, 0.5], ["Rh", "1a", 0, 0, 0], ["Zn", "1c", 0.5, 0.5, 0], ["C", "1b", 0, 0, 0.5]], "relaxed_in": "r²SCAN", "starting_structure": "a calculated one from the Alexandria database"}, "values": {"unscreened_plasma_energy_of_free_electrons_eV": 3.72, "least_unscreened_plasma_energy_over_polarisations_eV": 3.51, "polarisation_of_plasmon_and_onset": "along c", "lowest_plasmon_eV": 15.86, "interband_onset_eV": null, "reflectance_percent": {"450 nm": 52, "550 nm": 48, "633 nm": 50, "650 nm": 50}, "permittivity_at_633_nm": {"ε1": 0.47, "ε2": 17}, "interband_ε2": {"0.5 eV": 22, "0.75 eV": 39, "1 eV": 37, "1.25 eV": 34, "1.5 eV": 24, "2 eV": 17, "3 eV": 7.5, "5 eV": 7.6}, "colour_CIELAB": {"L*": 75, "a*": 1, "b*": -1, "C*": 2}, "sunlight_absorbed_by_an_opaque_piece_percent": 45, "daylight_through_a_10_nm_film_percent": 29, "width_of_hyperbolic_range_eV": 0.0, "absorption_of_a_small_sphere_in_water_um2_per_um3": {"400 to 700 nm": 20, "700 to 1350 nm": 5.7}, "mean_interband_ε2_from_800_to_2500_nm": 33}, "ground_state": {"method": "r²SCAN", "program": "dft", "energy_above_hull_meV_per_atom": 100, "magnetic_order": "none", "kind_of_order_is_decided_in_this_method": false}, "notes_on_the_results": {"notes": ["The free electrons' plasma energy is 3.72 eV (3.5 across c and 4.1 along c). The plasmon is given for light polarised along c, where the crystal conducts best. That polarisation's ε₁ first rises through zero at 0.65 eV, but with an ε₂ of 29 that is too damped to count as a plasmon. The lowest zero that is sharp, or has little loss, is the plasmon at 15.86 eV.", "Up to 8 eV, the mean ε₂ of the transitions between bands has local peaks of 41 at 0.9 eV, 9.8 at 4.4 eV and 11 at 6.1 eV. For light polarised along c, the ε₂ of the transitions between bands is already over 1 at 0.3 eV, the lowest energy that is looked at, so no onset is given. A clear window, in which it stays under 1 just above the plasmon, is looked for only where the plasmon lies under 5 eV.", "At 633 nm, by axis, ε is 1.2 + 15i across c and −1.1 + 21i along c. Depending on the polarisation, it reflects 48% across c and 55% along c, a contrast of 8 points by the unrounded values.", "Between 0.5 and 5 eV, a small sphere of it in water absorbs with its most prominent peak at 3.02 eV, where its cross-section for each volume is 40 μm² per μm³ and ε is −1.5 + 5.8i for the polarisation that absorbs most. By 5 eV that cross-section has risen further, to 52. The sphere's plasmon needs ε₁ near −3.5 and a small ε₂.", "From 1.79 eV to 2.50 eV, ε₁ is negative for one polarisation and positive for another, and that is the widest of several such stretches. But to count as hyperbolic it has to be larger in size than ε₂ in both, and no such range is 0.05 eV wide. Within that stretch it comes nearest at 2.25 eV, where ε is 1.2 + 14i across c and −1.6 + 17i along c.", "The remaining notes are on the crystal's structure and ground state.", "The magnetic order is undecided, since the lowest states are too close to rank with confidence."]}, "run_times": {"this_property": ["r²SCAN single point with independent-particle optics (5 atoms, 1,008 k-points, 252-point k-mesh for the optics, 71 bands, k·p interpolation between the k-points): 37 s on 4 vCPUs (AMD EPYC)."]}}